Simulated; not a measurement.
{"formula": "NbRuRhAu", "space_group": "Pmmm", "property": "plasma frequency and Fermi velocity", "method": {"name": "r²SCAN", "program": "The DFT code and BoltzTraP2 26.3.1", "known_error": "In our tests on 28 metals, its plasma frequencies missed the measured ones by 13% in the median and were mostly too high, most of all in the magnets Fe and FeSn, at 1.7 and 2.6 times the measured."}, "notes": ["BoltzTraP2 interpolated the bands from 540 irreducible k-points. The sums over the Fermi surface are at 300 K, without spin–orbit coupling. The plasma frequency is Drude's, unscreened. All electrons are taken to have one mean free path λ, which isn't calculated. Correlations that make electrons heavier are left out.", "These are the figures of the magnetic order that is given, and can change much with that order."], "caution": "The crystal's structure or ground state is in some doubt; see the notes after the results.", "structure": {"cell": {"a": 3.74, "b": 3.992, "c": 4.083}, "sites": [["Nb", "1a", 0, 0, 0], ["Ru", "1f", 0.5, 0.5, 0], ["Rh", "1d", 0.5, 0, 0.5], ["Au", "1g", 0, 0.5, 0.5]], "relaxed_in": "r²SCAN", "starting_structure": "a calculated one from the Alexandria database"}, "values": {"plasma_frequency_eV": 4.43, "rms_fermi_velocity_1e5_m_per_s": 3.93, "resistivity_times_mean_free_path_1e-16_ohm_m2": 11.4, "lowest_plasma_frequency_eV": 3.83, "highest_plasma_frequency_eV": 5.26, "resistivity_times_mean_free_path_along_best_axis_1e-16_ohm_m2": 7.89, "resistivity_times_mean_free_path_along_worst_axis_1e-16_ohm_m2": 15.6, "spin_polarisation_of_current_percent": -15}, "ground_state": {"method": "r²SCAN", "program": "dft", "energy_above_hull_meV_per_atom": 67, "magnetic_order": "ferromagnetic"}, "notes_on_the_results": {"notes": ["The plasma frequency is 5.26 eV along c, 4.07 along b and 3.83 along a, with a root mean square of 4.43.", "The resistivity times λ is 7.89 × 10⁻¹⁶ Ω m² along c, 13.7 along b and 15.6 along a, with a harmonic mean of 11.4.", "The mean plasma frequency is 2.89 eV for the majority spin and 3.36 eV for the minority spin, which add in squares. In these sums the two spins have 0.37 and 0.37 states per eV and atom, with root-mean-square velocities of 3.64 and 4.20 × 10⁵ m/s. With one relaxation time, the current's spin polarisation is 15%, in favour of the minority spin.", "The remaining notes are on the crystal's structure and ground state.", "DFT often gives a metal weak moments that the real one lacks, so this one's may not be real.", "Spin–orbit coupling takes the ground state's largest spin moment from 0.23 to 0.16 μB."]}, "run_times": {"this_property": ["r²SCAN single point with band energies, 3 runs (4 atoms, 3,432 k-points, spin-polarised): from 13 s (bands at 320 k-points) to 38 s (bands at 540 k-points) on 16 vCPUs, summing to 69 s.", "BoltzTraP2, band interpolation and Boltzmann transport, 2 runs (4 atoms, 14 bands): 9 s (205 irreducible k-points) and 14 s (540 irreducible k-points) on 4 vCPUs (AMD EPYC).", "Together these used 20 vCPU-minutes."]}}